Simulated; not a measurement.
{"formula": "Al10Si2O19", "space_group": "Cmc2_1", "property": "orbital make-up of the electronic states", "method": {"name": "r²SCAN, with Löwdin's projections of the states", "program": "our DFT code", "known_error": "In our tests on 61 crystals, our DFT code and VASP agreed within 0.05 eV on a centre and 1 point on a share nine times in ten, but another choice of orbitals often changes a share by 10 to 60% of itself, and typically moves a centre by 0.1 eV, or by 0.3 for an early metal's d and 0.7 for a metal's p."}, "notes": ["Our DFT code projects the states on free atoms' orbitals, made orthogonal by Löwdin's method, and our own script averages over energy, so counts and shares are approximate.", "A shell's centre is the mean energy of the middle 80% of its filled states, over all its element's atoms, and its marks are the means around their 10% and 90% points. Its count includes its share of the bonds, so a formally empty shell has one too.", "What a shell has below the lowest energy that is counted, as in the 2s bands of N, O and F, is left out, so its count can be short.", "Energies are from the valence-band top, and states are counted down to −12 eV. A shell may have gaps between its marks, so its centre is a mean and needn't be a level. Weight in a distant band can pull a mark far out, and the centre too.", "The shares of the highest filled and the lowest empty state are means over any states that are degenerate with them. Those within 0.3 eV can differ, since a flatter band nearby can outweigh that state.", "The remaining notes are on the crystal's structure and ground state.", "The gap in r²SCAN is typically 20 to 30% too narrow, by our tests."], "caution": "Some of these results are doubtful; see the notes after them.", "values": {"filled_shells": {"Al 3p": {"electrons_per_atom": 0.7, "centre_eV": -4.47, "lower_mark_eV": -6.9, "upper_mark_eV": -2.1}, "Si 3p": {"electrons_per_atom": 0.9, "centre_eV": -6.16, "lower_mark_eV": -7.6, "upper_mark_eV": -3.6}, "O 2p": {"electrons_per_atom": 5.2, "centre_eV": -3.68, "lower_mark_eV": -6.9, "upper_mark_eV": -1.1}}, "shares_within_0.3_eV_of_the_valence_band_top_percent": {"O 2p": 97, "Al 3p": 2, "the rest": 2}, "shares_within_0.3_eV_of_the_conduction_band_bottom_percent": {"Al 3p": 12, "O 2p": 4, "Si 3p": 2, "the rest": 82}, "shares_of_the_highest_filled_state_percent": {"O 2p": 97, "Al 3p": 1, "the rest": 2}, "shares_of_the_lowest_empty_state_percent": {"Al 3p": 6, "O 2p": 2, "Si 3p": 1, "the rest": 92}}, "structure": {"cell": {"a": 5.865, "b": 29.972, "c": 7.607}, "sites": [["Al", "4a", 0, 0.0248, 0.0012], ["Al", "4a", 0, 0.1016, 0.3426], ["Al", "4a", 0, 0.2816, 0], ["Al", "4a", 0, 0.3553, 0.3689], ["Al", "4a", 0, 0.3976, 0.849], ["Al", "4a", 0, 0.4697, 0.5187], ["Al", "8b", 0.2427, 0.4408, 0.1726], ["Al", "8b", 0.2455, 0.1896, 0.1862], ["Si", "4a", 0, 0.1195, 0.9625], ["Si", "4a", 0, 0.258, 0.3623], ["O", "4a", 0, 0.0256, 0.607], ["O", "4a", 0, 0.08, 0.1179], ["O", "4a", 0, 0.0989, 0.7688], ["O", "4a", 0, 0.1576, 0.276], ["O", "4a", 0, 0.229, 0.1229], ["O", "4a", 0, 0.2841, 0.5594], ["O", "4a", 0, 0.3044, 0.2302], ["O", "4a", 0, 0.3353, 0.8201], ["O", "4a", 0, 0.4021, 0.2447], ["O", "4a", 0, 0.4221, 0.6476], ["O", "4a", 0, 0.476, 0.1003], ["O", "8b", 0.2318, 0.151, 0.9864], ["O", "8b", 0.2437, 0.2302, 0.3797], ["O", "8b", 0.2453, 0.0912, 0.4591], ["O", "8b", 0.2473, 0.4682, 0.3903]], "relaxed_in": "r²SCAN", "starting_structure": "a calculated one from the Materials Project"}, "ground_state": {"method": "r²SCAN", "program": "our DFT code", "energy_above_hull_meV_per_atom": 81, "magnetic_order": "none"}, "notes_on_the_results": {"notes": ["The rest of the states lies in shells that aren't named, such as most elements' outer s, or in no orbital, as between the atoms. At the conduction-band bottom it is so large that the named shells are a poor description.", "The remaining notes are on the crystal's structure and ground state.", "Another structure of this formula, one from the Materials Project in space group Pm, lies 7 meV per atom below the crystal."]}, "run_times": {"this_property": ["Our DFT code, r²SCAN single point with density of states (62 atoms, 100 k-points, 800-point k-mesh for the density of states): 8.5 min on 16 vCPUs (AMD EPYC)."]}}